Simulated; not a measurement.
{"material": "amorphous Si₇₅Al₂₅ oxynitride with 71% N", "family": "silicate glasses and oxynitrides", "design": {"base": "Si", "second": "Al", "second_percent": 25, "third": null, "third_percent": 0, "fourth": null, "fourth_percent": 0, "nitrogen": 71}, "nominal_atomic_percent": {"Al": 10.49, "N": 41.22, "O": 16.83, "Si": 31.46}, "method": "One cell of this glass, which learned potentials quenched from the melt and DFT then relaxed. One cell's values scatter about the glass's. Springs kept the hot anions from pairing. So fast a quench leaves more disorder than a real glass has, and the composition may really crystallise or unmix. VASP then calculated the cells in r²SCAN+rVV10 at one k-point, without spin. A cell counts as relaxed if no force is over 0.15 eV/Å. A learned potential proposes how the ions follow a strain or a field, and directions in which it slides are pinned. That can leave one cell's modulus a fifth too high. The moduli are Voigt's averages, an upper bound. Neighbours are counted within 1.32 times the cation's usual distance to its three nearest anions, and their means are over the cations. The mean bond length averages each kind of bond's median. The formation energy is from the elements' crystals and molecules, whose runs had their own cutoff and k-meshes, with no correction. The electrons' responses are plain r²SCAN's. The spectrum is of independent electrons on a finer mesh, with the empty bands raised by HSE06's shift. Tauc's line is fitted where α is 30,000 to 200,000 per cm, and no gap is given where it ends well below the cells' lowest transitions. The index is at 633 nm, from ε∞ in a finite field, with that spectrum's dispersion.", "check_against_measurements": {"summary": "Against measurements on dense films and bulk glasses of oxides and oxynitrides, this method's mean error, and its root-mean-square error in a change, were: density 1% low and 5% (45 cases); Young's modulus 18% low and 21% (29 cases); index 1% high and 3% (34 cases); dielectric constant κ 3% low and 37% (76 cases); Tauc gap 13% low and 23% (31 cases, and 1 with no value). Over amorphous materials of all sorts, they were 1% high and 2% for 50 bond lengths, and 1% high and 13% for 53 coordination numbers. No formation energy or thermal conductivity was compared.", "properties": {"density": {"bar": "met", "least_change_taken_as_resolved": "12%"}, "Young's modulus": {"bar": "missed, with an error in a change of 21% (23% among films), against a bar of 11% and 64% for predicting no change", "least_change_taken_as_resolved": "26%"}, "refractive index": {"bar": "missed, with an error in a change of 4.1% among films, against a bar of 3.5% and 19% for predicting no change", "least_change_taken_as_resolved": "7%"}, "dielectric constant κ": {"bar": "missed, with an error in a change of 37% (45% among films), against a bar of 15% and 90% for predicting no change", "least_change_taken_as_resolved": "45%"}, "Tauc gap": {"bar": "missed, with an error in a change of 23%, against a bar of 9% and 39% for predicting no change", "least_change_taken_as_resolved": "26%"}, "mean bond length": {"bar": "missed, with an error in a change of 2.7% among films, against a bar of 2% and 22% for predicting no change", "least_change_taken_as_resolved": "4%"}, "mean coordination number": {"bar": "missed, with an error in a change of 13% (15% among films), against a bar of 10% and 69% for predicting no change", "least_change_taken_as_resolved": "17%"}}}, "atoms_in_the_cell": {"Al": 10, "N": 42, "O": 16, "Si": 32}, "density_g_per_cm3": 2.999, "youngs_modulus_gpa": 234.442, "mean_coordination": 4.048, "mean_bond_length_angstrom": 1.759, "formation_energy_ev_per_atom": -1.619, "bulk_modulus_gpa": 156.437, "shear_modulus_gpa": 93.76, "failures": [], "structure_from_the_learned_potential": {"cubic_cell_side_angstrom": 10.38, "positions_angstrom": {"Al": [[8.521, 0.039, 8.354], [9.12, 5.528, 8.53], [3.121, 9.652, 5.169], [9.881, 5.46, 5.746], [8.173, 3.882, 4.39], [2.678, 0.622, 1.484], [8.21, 7.005, 0.766], [5.591, 1.629, 7.657], [7.781, 2.974, 7.322], [9.96, 3.062, 0.302]], "N": [[9.479, 6.636, 9.972], [8.177, 8.582, 1.607], [7.331, 7.704, 5.24], [2.458, 4.351, 8.647], [4.683, 5.924, 9.553], [4.01, 9.954, 2.034], [3.035, 6.673, 7.3], [2.49, 0.144, 10.035], [10.201, 8.851, 3.527], [8.518, 6.373, 6.871], [1.993, 6.619, 10.198], [3.937, 2.496, 9.878], [6.721, 4.777, 5.154], [1.412, 6.209, 2.695], [0.791, 6.863, 5.343], [7.365, 8.983, 7.886], [9.056, 3.656, 6.032], [5.027, 3.977, 7.529], [2.69, 8.417, 3.843], [7.356, 4.737, 8.904], [7.606, 2.388, 3.524], [4.123, 3.798, 4.763], [3.884, 2.173, 2.237], [1.495, 3.258, 3.643], [4.003, 7.132, 1.608], [0.454, 5.35, 7.347], [7.53, 10.159, 4.694], [3.55, 1.742, 7.577], [8.216, 2.822, 0.742], [6.348, 2.252, 6.076], [5.779, 6.487, 7.089], [9.566, 9.161, 6.305], [8.74, 1.447, 7.3], [6.516, 0.664, 1.641], [1.945, 10.039, 6.6], [2.639, 1.292, 4.771], [0.784, 7.892, 8.142], [5.245, 0.293, 8.845], [0.352, 9.052, 0.539], [1.029, 2.477, 6.974], [10.129, 1.102, 4.831], [4.763, 8.892, 5.801]], "O": [[6.674, 6.269, 0.971], [7.966, 0.002, 9.993], [5.769, 3.718, 0.734], [5.56, 8.416, 3.339], [9.624, 4.922, 3.869], [0.026, 10.274, 8.561], [3.213, 4.59, 1.293], [10.037, 3.81, 9.054], [0.216, 4.152, 1.459], [6.791, 2.368, 8.799], [1.302, 0.725, 2.507], [5.324, 0.885, 4.086], [6.018, 8.571, 0.022], [0.352, 1.55, 0.107], [4.563, 8.304, 8.427], [9.133, 0.561, 2.109]], "Si": [[9.334, 9.88, 4.738], [9.669, 9.362, 1.942], [6.999, 6.206, 5.949], [6.823, 1.341, 4.644], [7.024, 3.409, 10.088], [2.585, 6.13, 1.394], [0.586, 9.328, 7.294], [4.017, 8.427, 2.747], [0.799, 0.103, 10.027], [1.081, 1.554, 3.856], [0.954, 3.894, 7.995], [1.171, 7.604, 3.854], [6.23, 8.876, 4.756], [3.704, 3.291, 8.372], [5.892, 9.149, 8.742], [8.236, 8.115, 6.684], [7.911, 1.682, 1.984], [5.418, 3.776, 5.732], [9.846, 2.115, 6.252], [2.248, 1.357, 6.507], [5.8, 5.324, 8.336], [3.195, 2.819, 3.9], [7.164, 9.677, 0.805], [4.201, 3.332, 0.955], [0.628, 4.62, 2.918], [1.367, 6.741, 6.933], [0.537, 7.556, 9.867], [3.017, 6.0, 8.934], [5.046, 0.796, 2.475], [4.475, 7.613, 6.961], [3.716, 0.901, 9.211], [5.282, 6.894, 0.496]]}}, "structure_relaxed_by_dft": {"cubic_cell_side_angstrom": 10.367, "positions_angstrom": {"Al": [[8.517, 0.042, 8.357], [9.122, 5.519, 8.508], [3.119, 9.641, 5.157], [9.867, 5.457, 5.737], [8.156, 3.884, 4.387], [2.668, 0.624, 1.479], [8.213, 6.983, 0.776], [5.582, 1.613, 7.635], [7.764, 3.0, 7.343], [9.948, 3.06, 0.292]], "N": [[9.475, 6.621, 9.956], [8.177, 8.56, 1.618], [7.326, 7.701, 5.225], [2.458, 4.344, 8.638], [4.686, 5.906, 9.54], [4.001, 9.939, 2.019], [3.033, 6.665, 7.288], [2.49, 0.133, 10.023], [10.196, 8.848, 3.527], [8.506, 6.362, 6.856], [1.994, 6.61, 10.187], [3.91, 2.491, 9.869], [6.703, 4.78, 5.131], [1.407, 6.204, 2.689], [0.79, 6.852, 5.33], [7.369, 8.967, 7.886], [9.04, 3.657, 6.026], [5.015, 3.982, 7.503], [2.691, 8.407, 3.838], [7.356, 4.709, 8.861], [7.594, 2.391, 3.519], [4.102, 3.812, 4.758], [3.877, 2.17, 2.247], [1.484, 3.26, 3.651], [4.005, 7.111, 1.609], [0.456, 5.343, 7.338], [7.521, 10.152, 4.688], [3.555, 1.738, 7.563], [8.205, 2.823, 0.737], [6.335, 2.257, 6.067], [5.775, 6.48, 7.071], [9.555, 9.152, 6.296], [8.71, 1.455, 7.305], [6.51, 0.66, 1.646], [1.937, 10.03, 6.585], [2.637, 1.291, 4.766], [0.784, 7.881, 8.128], [5.239, 0.282, 8.82], [0.352, 9.041, 0.537], [1.022, 2.474, 6.971], [10.11, 1.106, 4.832], [4.76, 8.88, 5.79]], "O": [[6.678, 6.246, 0.958], [7.963, 10.36, 9.994], [5.754, 3.705, 0.736], [5.556, 8.412, 3.327], [9.604, 4.925, 3.864], [0.025, 10.263, 8.55], [3.2, 4.577, 1.291], [10.014, 3.806, 9.037], [0.215, 4.138, 1.461], [6.746, 2.359, 8.798], [1.298, 0.726, 2.505], [5.316, 0.877, 4.083], [6.011, 8.552, 0.039], [0.37, 1.558, 0.097], [4.569, 8.282, 8.424], [9.127, 0.569, 2.109]], "Si": [[9.317, 9.87, 4.733], [9.665, 9.355, 1.941], [6.992, 6.205, 5.93], [6.814, 1.345, 4.64], [7.007, 3.398, 10.076], [2.582, 6.118, 1.393], [0.585, 9.315, 7.285], [4.011, 8.414, 2.735], [0.802, 0.1, 10.014], [1.074, 1.556, 3.857], [0.956, 3.891, 7.989], [1.169, 7.601, 3.846], [6.224, 8.872, 4.745], [3.705, 3.289, 8.359], [5.895, 9.134, 8.744], [8.232, 8.104, 6.676], [7.899, 1.686, 1.98], [5.404, 3.783, 5.719], [9.819, 2.114, 6.257], [2.242, 1.359, 6.502], [5.794, 5.317, 8.314], [3.189, 2.817, 3.894], [7.162, 9.654, 0.822], [4.185, 3.318, 0.958], [0.627, 4.621, 2.919], [1.368, 6.729, 6.916], [0.538, 7.547, 9.85], [3.022, 5.992, 8.927], [5.035, 0.789, 2.473], [4.472, 7.604, 6.951], [3.713, 0.892, 9.196], [5.28, 6.874, 0.497]]}}, "run_times": ["melt and quench on the learned potential PET-MAD-S 1.6 (with VASP's single points, to correct its pressure), 6 runs (98 to 100 atoms): 3,131 to 7,920 s each on 4 vCPUs (AMD EPYC, Intel Xeon).", "r²SCAN+rVV10 relaxation in VASP, 6 runs (98 to 100 atoms): 216 to 509 s each on 16 vCPUs (AMD EPYC, Intel Xeon).", "r²SCAN response to a field in VASP, 4 runs (98 to 100 atoms): 552 to 661 s each on 16 vCPUs (AMD EPYC, Intel Xeon).", "r²SCAN+rVV10 force constants in VASP, 4 runs (98 to 100 atoms): 385 to 934 s each on 16 vCPUs (AMD EPYC, Intel Xeon).", "r²SCAN+rVV10 elastic constants in VASP, 6 runs (98 to 100 atoms): 554 to 1,428 s each on 16 vCPUs (AMD EPYC, Intel Xeon).", "HSE06 levels in VASP, 4 runs (98 to 100 atoms): 115 to 130 s each on 16 vCPUs (AMD EPYC, Intel Xeon).", "r²SCAN optical spectrum in VASP, 4 runs (98 to 100 atoms): 428 to 830 s each on 16 vCPUs (AMD EPYC, Intel Xeon)."]}